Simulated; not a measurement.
{"formula": "TiNi14Cu", "space_group": "P4/mmm", "property": "relaxed structure and formation energy", "method": {"name": "r²SCAN", "program": "dft", "known_error": "On magnetic metals in our tests, it missed measured formation enthalpies by 0.08 eV per atom and volumes by 2% on average. Its competing phases and elements may have used any of our builds. Put on one zero, their energies agreed within 0.13 meV per atom in nine of ten, but about one magnetic run in fifty ended in another state."}, "notes": ["A learned potential took the relaxation's first steps, and DFT finished it. No distortion of lower symmetry was looked for, except any that an order of spins or orbitals brings, so the crystal may be unstable against one.", "The hull is built from a list of measured and predicted phases of these elements, in the same method. Most of those were relaxed by a learned potential and then loosely by DFT, which in a few left the potential's cell as it was.", "In our tests the cohesive energies of 22 transition metals missed by 0.4 eV per atom on average, and a compound carries its elements' errors in proportion.", "The states at the Fermi level are averaged over about 0.1 eV.", "A label such as Ni1 counts that element's sites, in the structure's order.", "The formation energy is relative to ω-Ti (lower in r²SCAN than its usual form), ferromagnetic fcc Ni and fcc Cu.", "Our list of phases has no other structure of this formula, so none was compared.", "r²SCAN can give a metal moments that are too large, or that the real one lacks, and can choose the wrong order."], "structure": {"cell": {"a": 4.963, "c": 7.023}, "sites": [["Ti", "1a", 0, 0, 0], ["Ni", "1b", 0, 0, 0.5], ["Ni", "1d", 0.5, 0.5, 0.5], ["Ni", "2e", 0, 0.5, 0.5], ["Ni", "2f", 0, 0.5, 0], ["Ni", "8r", 0.2515, 0.2515, 0.2549], ["Cu", "1c", 0.5, 0.5, 0]], "relaxed_in": "r²SCAN", "before_relaxation": {"source": "a calculated one from the Alexandria database", "space_group": "P4/mmm", "cell": {"a": 5.02, "c": 7.093}, "sites": [["Ti", "1a", 0, 0, 0], ["Ni", "1b", 0, 0, 0.5], ["Ni", "1d", 0.5, 0.5, 0.5], ["Ni", "2e", 0, 0.5, 0.5], ["Ni", "2f", 0, 0.5, 0], ["Ni", "8r", 0.2508, 0.2508, 0.2546], ["Cu", "1c", 0.5, 0.5, 0]]}}, "values": {"formation_energy_eV_per_atom": -0.066, "energy_above_hull_meV_per_atom": 51, "cohesive_energy_eV_per_atom": 4.67, "band_gap_eV": 0.0, "states_at_fermi_level_per_eV_per_atom": 1.11, "unenhanced_sommerfeld_coefficient_mJ_per_K2_per_mol_of_atoms": 2.63, "density_g_per_cm3": 8.96, "volume_Å3_per_atom": 10.81, "magnetic_order": "ferromagnetic", "kind_of_order_is_decided_in_this_method": true, "net_moment_μB_per_formula_unit": 7.97, "dimensions_of_bonding": 3, "is_polar": false, "nearest_neighbours_Å": {"Ni–Ni": 2.45, "Ni–Cu": 2.48, "Ti–Ni": 2.48}, "neighbours": {"Ti": "12 Ni (4 at 2.48 and 8 at 2.51 Å) [cuboctahedron]", "Ni1, Ni2 and Ni3": "12 Ni at 2.45 to 2.48 Å [cuboctahedron]", "Ni4": "2 Ti at 2.48 Å, 2 Cu at 2.48 Å and 8 Ni at 2.51 Å [cuboctahedron]", "Ni5": "10 Ni at 2.45 to 2.51 Å, 1 Cu at 2.50 Å and 1 Ti at 2.51 Å [cuboctahedron]", "Cu": "12 Ni (4 at 2.48 and 8 at 2.50 Å) [cuboctahedron]"}, "shortest_distances_of_other_pairs_Å": {"Ti–Cu": 3.51}, "lowest_mixture_of_other_formulas": [{"formula": "Ni", "share_of_atoms": 0.688}, {"formula": "TiNi3", "space_group": "P6_3/mmc", "share_of_atoms": 0.25, "formation_energy_eV_per_atom": -0.465, "structure_is_from": "the Materials Project"}, {"formula": "Cu", "share_of_atoms": 0.062}], "energy_above_that_mixture_meV_per_atom": 51}, "run_times": {"relaxation_and_ground_state": ["The learned potential PET-OMat, first guess at the structure, which DFT may not use (16 atoms): 7 s on 4 vCPUs (AMD EPYC).", "r²SCAN single point, 12 runs (16 atoms): from 21 s (256 k-points, light settings) to 70 s (256 k-points, spin-polarised, light settings) on 4 vCPUs (Intel Xeon), summing to 9.4 min.", "r²SCAN single point, 2 runs (16 atoms): 39 s (1,200 k-points) and 2.2 min (1,210 k-points, spin-polarised) on 16 vCPUs.", "r²SCAN relaxation, 2 runs (16 atoms, 216 k-points): 21 s (spin-polarised, 4 steps) and 21 s (6 steps) on 16 vCPUs (Intel Xeon).", "r²SCAN single point, with its SCF unconverged (16 atoms, 256 k-points, spin-polarised, light settings): 3.7 min on 16 vCPUs (Intel Xeon).", "r²SCAN single point (16 atoms, 256 k-points, spin-polarised, light settings): 3.1 min on 32 vCPUs (Intel Xeon).", "r²SCAN single point with band energies (16 atoms, 1,210 k-points, bands at 144 k-points, spin-polarised): 27 s on 16 vCPUs (AMD EPYC).", "Together these used 4.4 vCPU-hours."]}}